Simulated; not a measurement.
{"molecule": "H2S", "what": "The cross section and rate for the ionisation of hydrogen sulfide by electrons, with its polarisability, in the gas", "formula": "H2S", "about": "Each species is calculated as one molecule in vacuum, in its lowest form found. Molecules are chosen to fill series, and some have never been made.", "series": ["The ions of the thiols RSH, in the gas", "The ions of sulfides and their oxides, in the gas", "The ions of MH2, in the gas", "The ions of SHX, in the gas", "The ions of SX2, in the gas", "The ions of SOₙH2, in the gas", "The ions of SH₂₋ₙ(NMe2)ₙ, in the gas", "The ions of SH₂₋ₙ(NEtMe)ₙ, in the gas", "The ions of SH₂₋ₙ(NEt2)ₙ, in the gas", "The ions of SH₂₋ₙ(OMe)ₙ, in the gas", "The ions of SH₂₋ₙ(OEt)ₙ, in the gas", "The ions of SH₂₋ₙ(OiPr)ₙ, in the gas"], "method": {"structure": "The lowest form found of the neutral, a singlet, from starts that the learned potential OrbMol-v2 proposed. It was relaxed in ωB97X-D3(BJ), in PySCF.", "cross_section": "The binary-encounter-Bethe (BEB) model of Kim and Rudd (Phys. Rev. A 50, 3954), a formula with no fitted constant, on the binding and kinetic energies of Hartree–Fock orbitals from PySCF 2.15.1. Those are in def2-TZVP. The level with the largest share (96%) of the orbital that ωB97X-D3(BJ)'s ion lacks is moved to ωB97M-V's vertical ionisation energy, as is any that lies above that, and the others keep Hartree–Fock's energies, which are often too deep. The rates depend strongly on those levels, so they're rougher than the peak. It's the total over all the ions that a collision gives, but leaves out excitation followed by autoionisation. Orbitals of like energies are listed together. Atoms beyond Ne have that basis uncontracted, and SBKJC core potentials, after Huo and Kim (Chem. Phys. Lett. 319, 576). Ionisation from those cores is left out.", "on_G₀W₀'s_levels": "The same sum, on ωB97X-D3(BJ)'s orbitals in that basis, with their binding energies from PySCF's G₀W₀ (density-fitted, by analytic continuation), and with no level moved. Each estimates a band of the photoelectron spectrum, without spin–orbit coupling, though beyond about 20 eV a real band often breaks up into satellites. Levels that DFT puts deeper than 40 eV only keep DFT's energies, and are marked so. A level's make-up is Löwdin's, in the free atoms' orbitals.", "dipole_and_polarisability": "ωB97M-V without its VV10 term, in PySCF, with all electrons in x2c-TZVPPall and diffuse functions. The polarisability is the electronic part alone, from the dipole in small static fields."}, "checks_against_measurements": ["On 13 measured peak cross sections of main-group molecules (etchants, CO2 and halides of Si, Ga, Ge and Sn), BEB on Hartree–Fock's levels is off by a mean of 1.54 Å² (20.6%), and it misses the limits that were set beforehand (20% in values, 50% in their differences, and 85% of those with the right sign). Its mean signed error is -9.8%, and its largest is 3.71 Å². Its differences between related molecules are 38% off, and 10 of the 11 that are clearly not zero have the right sign. On those 13, BEB on G₀W₀'s levels is off by 22.7%, and misses the limits too. On 7 more (alcohols, oxides of nitrogen and C2H2), which are too few to judge, the two are off by 12.5% and 20.6%, or 16.1% and 19.5% with a rough value for SiMe4.", "The rates, and the cross sections away from the peak, aren't checked.", "On 240 measured photoelectron bands up to 20 eV, of 50 small closed-shell molecules with no metal (matched in order), G₀W₀ is off by a mean of 0.24 eV (1.6%) and at most 1.0 eV, which passes the limit of 3% that was set beforehand. On 58 measured first bands of closed shells, many with heavy atoms, G₀W₀ is off by a mean of 0.15 eV (1.3%) and at most 0.5 eV, which passes the limit of 3% that was set beforehand. Radicals' aren't checked.", "On 16 measured polarisabilities (of hydrides, halides, three metallocenes and OsO4), ωB97M-V is off by a mean of 0.31 Å³ (3.6%), which passes the limit of 6% that was set beforehand, as do its trends. It had no case like this one, so this counts as unchecked."], "vertical_ionisation_energy_eV": {"ωB97M-V": 10.41, "PBE0-D3(BJ)": 10.34, "r²SCAN-D4": 10.32, "B2GP-PLYP-D3(BJ)": 10.32, "CCSD(T)": 10.43}, "Hartree–Fock_orbitals_[binding_eV,kinetic_eV,electrons]": [[10.4, 17.9, 2, "moved to the ionisation energy"], [13.6, 18.1, 2], [16.1, 19.2, 2], [26.7, 12.0, 2]], "BEB_cross_section_Å²": {"12 eV": 0.261, "15 eV": 0.84, "20 eV": 1.98, "30 eV": 3.4, "50 eV": 4.39, "70 eV": 4.47, "100 eV": 4.19, "200 eV": 3.13, "500 eV": 1.75, "1000 eV": 1.04}, "its_peak": {"eV": 63, "Å²": 4.49}, "BEB_rate_coefficient_for_Maxwellian_electrons_m³_per_s": {"kT = 2 eV": {"value": 1.3e-16, "with_the_methods'_highest_and_lowest_ionisation_energies": [1.3e-16, 1.4e-16]}, "kT = 3 eV": {"value": 1.1e-15, "with_the_methods'_highest_and_lowest_ionisation_energies": [1.1e-15, 1.1e-15]}, "kT = 5 eV": {"value": 7e-15, "with_the_methods'_highest_and_lowest_ionisation_energies": [7e-15, 7.2e-15]}, "kT = 10 eV": {"value": 3.5e-14, "with_the_methods'_highest_and_lowest_ionisation_energies": [3.4e-14, 3.5e-14]}}, "on_G₀W₀'s_levels": {"G₀W₀_levels_[binding_eV,kinetic_eV,electrons,make-up]": [[10.4, 18.1, 2, "100% S 3p"], [13.4, 18.3, 2, "69% S 3p"], [15.7, 19.2, 2, "51% S 3p, 45% H 1s"], [23.6, 12.2, 2, "67% S 3s, 30% H 1s"]], "BEB_cross_section_Å²": {"12 eV": 0.27, "15 eV": 0.869, "20 eV": 2.05, "30 eV": 3.57, "50 eV": 4.59, "70 eV": 4.66, "100 eV": 4.35, "200 eV": 3.25, "500 eV": 1.81, "1000 eV": 1.07}, "its_peak": {"eV": 62, "Å²": 4.68}, "BEB_rate_coefficient_for_Maxwellian_electrons_m³_per_s": {"kT = 2 eV": 1.4e-16, "kT = 3 eV": 1.1e-15, "kT = 5 eV": 7.3e-15, "kT = 10 eV": 3.6e-14}, "agreement": "Its first level, at 10.36 eV, is within 1% of ωB97M-V's vertical ionisation energy. Its peak is 4% above that on Hartree–Fock's levels, and its rate at kT = 3 eV is 4% above theirs."}, "in_ωB97M-V": {"dipole_moment_D": 0.96, "mean_polarisability_Å³": 3.68}, "atoms_in_ωB97X-D3(BJ)_Å": "S 0.000 0.000 0.000; H -1.317 -0.081 -0.225; H 0.240 -1.171 -0.601", "run_times": ["ωB97X-D3(BJ) relaxations of a neutral species, with its vibrations, and its single points in four functionals and with spin–orbit coupling, and its ions at that structure, its Hartree–Fock orbitals and its dipole in small fields, in PySCF (3 atoms): 22 s on 4 vCPUs (AMD EPYC).", "ωB97X-D3(BJ) single points of a neutral and its cation, with the neutral's Hartree–Fock orbitals and G0W0 levels, in PySCF (3 atoms): 12 s on 4 vCPUs (AMD EPYC)."]}